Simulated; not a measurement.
{"formula": "Cu2ZrTeSe2", "space_group": "C2/m", "property": "orbital make-up of the electronic states", "method": {"name": "r²SCAN, with Löwdin's projections of the states", "program": "our DFT code", "known_error": "In our tests on 61 crystals, our DFT code and VASP agreed within 0.05 eV on a centre and 1 point on a share nine times in ten, but another choice of orbitals often changes a share by 10 to 60% of itself, and typically moves a centre by 0.1 eV, or by 0.3 for an early metal's d and 0.7 for a metal's p."}, "notes": ["Our DFT code projects the states on free atoms' orbitals, made orthogonal by Löwdin's method, and our own script averages over energy, so counts and shares are approximate.", "A shell's centre is the mean energy of the middle 80% of its filled states, over all its element's atoms, and its marks are the means around their 10% and 90% points. Its count includes its share of the bonds, so a formally empty shell has one too.", "Energies are from the valence-band top, and states are counted down to −12 eV, or −17 for Zr 4d, Te 5s, Te 5p and Se 4p. A shell may have gaps between its marks, so its centre is a mean and needn't be a level. Weight in a distant band can pull a mark far out, and the centre too.", "The shares of the highest filled and the lowest empty state are means over any states that are degenerate with them. Those within 0.3 eV can differ, since a flatter band nearby can outweigh that state.", "The rest of the states lies in shells that aren't named, such as most elements' outer s, or in no orbital, as between the atoms. Most metals' empty p shells aren't projected on, so their neighbours' counts and shares take in part of that weight.", "These states are calculated without spin–orbit coupling, which would split Se 4p and Te 5p.", "The remaining notes are on the crystal's structure and ground state.", "r²SCAN puts Cu's and Ag's filled d levels too high, so such a compound's gap is typically 0.6 to 1.1 eV too narrow, and can close."], "values": {"filled_shells": {"Cu 3d": {"electrons_per_atom": 9.7, "centre_eV": -2.82, "lower_mark_eV": -4.1, "upper_mark_eV": -1.6}, "Zr 4d": {"electrons_per_atom": 2.8, "centre_eV": -3.28, "lower_mark_eV": null, "upper_mark_eV": -1.0}, "Te 5s": {"electrons_per_atom": 1.8, "centre_eV": -11.36, "lower_mark_eV": -11.8, "upper_mark_eV": -6.8}, "Te 5p": {"electrons_per_atom": 4.5, "centre_eV": -2.88, "lower_mark_eV": -5.1, "upper_mark_eV": -0.8}, "Se 4p": {"electrons_per_atom": 4.7, "centre_eV": -3.82, "lower_mark_eV": -5.7, "upper_mark_eV": -1.4}}, "shares_within_0.3_eV_of_the_valence_band_top_percent": {"Te 5p": 44, "Cu 3d": 25, "Zr 4d": 20, "Se 4p": 8, "the rest": 3}, "shares_within_0.3_eV_of_the_conduction_band_bottom_percent": {"Zr 4d": 72, "Se 4p": 11, "Cu 3d": 5, "Te 5p": 1, "the rest": 10}, "shares_of_the_highest_filled_state_percent": {"Te 5p": 45, "Zr 4d": 27, "Cu 3d": 23, "Se 4p": 2, "the rest": 3}, "shares_of_the_lowest_empty_state_percent": {"Zr 4d": 74, "Se 4p": 11, "Cu 3d": 3, "Te 5p": 1, "the rest": 11}}, "structure": {"cell": {"a": 19.488, "b": 3.943, "c": 6.998, "beta": 96.8}, "sites": [["Cu", "4i", 0.0449, 0, 0.157], ["Cu", "4i", 0.2867, 0, 0.5646], ["Zr", "4i", 0.3506, 0, 0.9504], ["Te", "4i", 0.4189, 0, 0.6216], ["Se", "4i", 0.0852, 0, 0.846], ["Se", "4i", 0.2468, 0, 0.2198]], "relaxed_in": "r²SCAN", "starting_structure": "a calculated one from the Open Quantum Materials Database"}, "ground_state": {"method": "r²SCAN", "program": "our DFT code", "energy_above_hull_meV_per_atom": 40, "magnetic_order": "none"}, "notes_on_the_results": {"notes": ["Part of Zr 4d lies far down, among the s bands, which pull its lower mark down to −8.5 eV, so that isn't given as a value."]}, "run_times": {"this_property": ["Our DFT code, r²SCAN single point with density of states (12 atoms, 320 k-points, 1,568-point k-mesh for the density of states): 85 s on 16 vCPUs (AMD EPYC)."]}}